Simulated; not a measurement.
{"formula": "La12Co5S", "space_group": "C2/m", "property": "magnetic ground state among collinear orders", "method": {"name": "r²SCAN+rVV10", "program": "dft", "known_error": "On metals of V to Ni other than oxides and halides in our tests, it told rightly whether a magnet has a net moment or is an antiferromagnet in 82 of 96, made strong magnets' net moments 14% too large on average, and gave moments to 13 of 22 that have no magnetic order. Its competing phases and elements may have used any of our builds. Put on one zero, their energies agreed within 0.13 meV per atom in nine of ten, but about one magnetic run in fifty ended in another state."}, "notes": ["The moments are spins alone, and a site's is that within a sphere whose radius is about 0.4 of its atom's shortest bond.", "A label such as La1 counts that element's sites, in the structure's order.", "Plain r²SCAN's moments in the antiferromagnetic metals that we tested were about right where the measured ones are large, but 1 to 2 μB too high where those are about 2 μB or less. Plain r²SCAN also gives moments, small or large, to many metals that have no magnetic order."], "caution": "Some of these results are doubtful; see the notes after them.", "structure": {"cell": {"a": 6.983, "b": 11.901, "c": 13.353, "beta": 103.54}, "sites": [["La", "4i", 0.1319, 0, 0.3524], ["La", "4i", 0.2775, 0, 0.8886], ["La", "8j", 0.1686, 0.3313, 0.3871], ["La", "8j", 0.2376, 0.1668, 0.1155], ["Co", "2a", 0, 0, 0], ["Co", "4g", 0, 0.3324, 0], ["Co", "4h", 0, 0.1367, 0.5], ["S", "2d", 0, 0.5, 0.5]], "relaxed_in": "r²SCAN+rVV10", "starting_structure": "a calculated one from the Alexandria database"}, "values": {"magnetic_order": "antiferromagnetic", "kind_of_order_is_decided_in_this_method": true, "net_moment_μB_per_formula_unit": 0.0, "site_moments_μB": {"La1": [0.04, -0.04], "Co3": [0.32, -0.32]}, "list_of_orders": [{"order": "the ground state's order (spins opposed in none of the Co3–Co3 pairs at 3.34 Å, all at 4.38 Å and none at 13.27 Å)", "energy_meV_per_magnetic_atom": -18.2}, {"order": "spins opposed in none of the Co3–Co3 pairs at 3.34 Å, all at 4.38 Å and all at 13.27 Å", "energy_meV_per_magnetic_atom": -15.1}, {"order": "spins opposed in none of the Co3–Co3 pairs at 3.34 Å, none at 4.38 Å and all at 13.27 Å", "energy_meV_per_magnetic_atom": -11.8}, {"order": "spins opposed in none of the Co3–Co3 pairs at 3.34 Å, half at 4.38 Å and half at 13.27 Å", "energy_meV_per_magnetic_atom": -6.3}, {"order": "spins opposed in all of the Co3–Co3 pairs at 3.34 Å, half at 4.38 Å and half at 13.27 Å (0.2 μB on Co)", "energy_meV_per_magnetic_atom": -5.3}, {"order": "parallel spins", "energy_meV_per_magnetic_atom": 0}]}, "ground_state": {"method": "r²SCAN+rVV10", "program": "dft", "energy_above_hull_meV_per_atom": 125}, "notes_on_the_results": {"notes": ["By their coarse meshes of k-points, the list's energies can be several meV off.", "The crystal's relaxation moved far from the starting structure.", "The crystal's strongest bonds, judged by their lengths, formed layers before its relaxation, and now form a three-dimensional network.", "Spins are parallel out to 3.25 Å, and opposed in all of the Co3–Co3 pairs at 4.41 Å. DFT often gives a metal weak moments that the real one lacks, so this one's may not be real.", "This is the lowest state found from 11 collinear starts. The list's distances and energies, per magnetic atom, are from rougher runs with fewer k-points, on the structure relaxed from parallel spins. With the two compared states relaxed and with the full k-points, this state lies 20 meV per magnetic atom below parallel spins. The list leaves out further states, from −2.4 up. The atoms that count as magnetic here are 2/5 of the Co."]}}